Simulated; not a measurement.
{"formula": "BaMoF6", "space_group": "R-3", "property": "band gap", "method": {"name": "HSE06, without phonons or spin–orbit coupling", "program": "dft", "known_error": "In our one test on a magnet of a 4d or 5d metal HSE06's gap was about 2 eV wider than the measured one, and in 44 magnetic insulators of 3d metals it missed by 0.7 eV on average."}, "notes": ["The least direct gap is taken within one spin.", "An atomic sphere holds only a third to three quarters of a 4d or 5d ion's spin.", "Coordinates of k are in the reciprocal axes of the conventional cell.", "The remaining notes are on the crystal's structure and ground state.", "The gap in r²SCAN+U may be too narrow, but a U on Mo or W can also open a gap in a crystal that is really a metal.", "r²SCAN+U can choose the wrong magnetic order, or give one to a crystal that really has none."], "caution": "The crystal's structure or ground state is in some doubt; see the notes after the results.", "structure": {"cell": {"a": 5.494, "c": 16.28}, "sites": [["Ba", "3a", 0, 0, 0], ["Mo", "3b", 0, 0, 0.5], ["F", "18f", -0.0393, 0.2625, 0.5733]], "relaxed_in": "r²SCAN+U (U = 2.7 eV on Mo)", "starting_structure": "a guess, made by putting other elements into another crystal's structure, and relaxing or resizing it with learned potentials"}, "values": {"band_gap_eV": 2.3, "gap_type": "indirect", "valence_top_at": "zone-boundary point k = (0, 0, 1.5)", "conduction_bottom_at": "Γ", "least_direct_gap_eV": 2.37, "least_direct_gap_at": "zone-boundary point k = (0.5, 0, 0.5)", "sizes_of_the_largest_moments_within_atomic_spheres_μB": {"Mo": 1.12}}, "ground_state": {"method": "r²SCAN+U", "program": "dft", "energy_above_hull_meV_per_atom": 66, "band_gap_eV": 1.93, "magnetic_order": "ferromagnetic", "kind_of_order_is_decided_in_this_method": false}, "notes_on_the_results": {"notes": ["Both edges belong to the majority spin.", "The remaining notes are on the crystal's structure and ground state.", "The crystal lies 66 meV per atom above another structure of this formula, one built by analogy with a form of BaCrF₆, in space group P-1.", "The magnetic order is undecided, since the lowest states are too close to rank with confidence.", "The gap depends on the order: in r²SCAN+U and on the same k-points, another state, with opposed spins and no net moment, has a gap that is 0.11 eV wider."]}, "run_times": {"this_property": ["HSE06 single point with band energies, 2 runs (8 atoms, 4×4×4 k-mesh, bands at 3 k-points, spin-polarised): 25 to 27 s each on 16 vCPUs (AMD EPYC).", "PBEsol+U single point, 2 runs (8 atoms, 25 k-points, spin-polarised): 6 s each on 4 vCPUs (AMD EPYC).", "PBEsol+U search for the lowest filling of the orbitals (8 atoms, 25 k-points, spin-polarised, light settings): 15 s on 4 vCPUs (AMD EPYC).", "Together these used 16 vCPU-minutes."]}}